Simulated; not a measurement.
{"formula": "CuSeF", "space_group": "C2/m", "property": "electronic permittivity and Born charges", "method": {"name": "HSE06 perturbation theory, with the ions held, on the structure from r²SCAN+rVV10, in its magnetic order", "program": "dft", "known_error": "In our tests of HSE06 on 15 magnetic insulators, beside four in which it gave no value or didn't finish, the electronic permittivity was typically 6% from the measured one, and no crystal's mean error was much over 10%, except in two compounds of Eu, whose values were 20 and 51% too high."}, "notes": ["HSE06, or a U, can also open a gap in a crystal that is really a metal, and an insulator's response then doesn't apply to it.", "The indices and the reflectance, at normal incidence, hold well below the gap and above the vibrations, and the polarisability is by Clausius and Mossotti's relation. A single permittivity is a mean over directions, and the single index and the reflectance follow from the mean electronic permittivity. The principal indices are listed lowest first, and the birefringence is their spread.", "Tensors have x along a and y in the plane of a and b, and a Born tensor is that of the atom at its site's listed position, with a row for each direction of the field.", "The structure's stability wasn't tested in HSE06.", "The remaining notes are on the crystal's structure and ground state.", "Without a U, r²SCAN+rVV10 can turn an insulating oxide or halide with moments into a metal."], "caution": "Some of these results are doubtful; see the notes after them.", "values": {"electronic_permittivity": 8.04, "refractive_index": 2.83, "principal_refractive_indices": [2.063, 2.582, 3.631], "birefringence": 1.568, "reflectance_below_the_gap": 0.229, "electronic_polarisability_Å3_per_formula_unit": 7.93, "electronic_permittivity_tensor": [[4.59, 0, -0.83], [0, 13.2, 0], [-0.83, 0, 6.33]], "born_charges_e": [{"site": "Cu", "mean": 1.56, "tensor": [[1.15, 0, -0.06], [0, 1.92, 0], [0.44, 0, 1.62]]}, {"site": "Se", "mean": 0.15, "tensor": [[0.33, 0, -0.09], [0, -0.18, 0], [-0.07, 0, 0.29]]}, {"site": "F", "mean": -1.71, "tensor": [[-1.48, 0, 0.16], [0, -1.74, 0], [-0.37, 0, -1.91]]}]}, "structure": {"cell": {"a": 10.19, "b": 3.186, "c": 6.666, "beta": 118.82}, "sites": [["Cu", "4i", 0.0908, 0, 0.3851], ["Se", "4i", 0.436, 0, 0.1057], ["F", "4i", 0.3118, 0, 0.4012]], "relaxed_in": "r²SCAN+rVV10", "starting_structure": "a calculated one from the Alexandria database"}, "ground_state": {"method": "r²SCAN+rVV10", "program": "dft", "energy_above_hull_meV_per_atom": 84, "magnetic_order": "antiferromagnetic"}, "notes_on_the_results": {"notes": ["The crystal has no gap in r²SCAN+rVV10, and a separate run found one of 0.26 eV in HSE06.", "Where the gap without exact exchange is narrow or closed, as it is here, HSE06's electronic permittivity can be far off.", "The remaining notes are on the crystal's structure and ground state.", "DFT often gives a metal weak moments that the real one lacks, so this one's may not be real."]}, "run_times": {"this_property": ["HSE06 single point (12 atoms, 48 k-points, spin-polarised): 30 s on 16 vCPUs (AMD EPYC).", "HSE06 DFPT permittivity and Born charges with their ground state (12 atoms, 48 k-points, further k-points of its own for the field's response, spin-polarised): 12 min on 32 vCPUs (Intel Xeon).", "Together these used 6.8 vCPU-hours."]}}